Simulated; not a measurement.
{"formula": "K6MoP4", "space_group": "P6_3mc", "property": "refractive index and optical absorption", "method": {"name": "r²SCAN+rVV10 by independent particles, moved to HSE06's gap, without excitons, local fields, phonons or spin–orbit coupling", "program": "dft", "known_error": "In our tests on 54 crystals with direct gaps over 1.2 eV, it missed the refractive index measured below the gap by 3% on average, while Abbe numbers were about a quarter too high, and absorption near the edge was often only half the measured."}, "notes": ["The onsets share the error of HSE06's gap. In our tests on 150 semiconductors to which it gave 1 to 4 eV, HSE06 missed the measured gap by 0.3 eV on average, and was up to about 1 eV too narrow in ionic ones."], "caution": "The crystal's structure or ground state is in some doubt; see the notes after the results.", "values": {"refractive_index_at_long_wavelengths": 2.5, "electronic_permittivity": 6.27, "refractive_index_at_589_nm": 3.38, "refractive_index_at_589_nm_by_polarisation": {"across c": 3.56, "along c": 3.04}, "birefringence_at_long_wavelengths": 0.044, "birefringence_at_589_nm": 0.52, "abbe_number": null, "onset_of_direct_absorption_at_1_per_μm_eV": 1.64, "onset_above_band_gap_eV": 0.14, "onset_of_direct_absorption_at_10_per_μm_eV": 1.96, "direct_absorption_at_589_nm_per_μm": 36, "efficiency_of_an_ideal_solar_cell_0.5_μm_thick_by_direct_absorption_percent": 27.0}, "structure": {"cell": {"a": 9.984, "c": 7.897}, "sites": [["K", "6c", 0.1458, 0.8542, 0], ["K", "6c", 0.4683, 0.5317, 0.3151], ["Mo", "2b", "1/3", "2/3", 0.7065], ["P", "2b", "1/3", "2/3", 0.9976], ["P", "6c", 0.2058, 0.7942, 0.6137]], "relaxed_in": "r²SCAN+rVV10", "starting_structure": "a calculated one from the Alexandria database"}, "ground_state": {"method": "r²SCAN+rVV10", "program": "dft", "energy_above_hull_meV_per_atom": 0, "magnetic_order": "none"}, "notes_on_the_results": {"notes": ["Every transition is moved up by 0.44 eV, which makes the least direct gap 1.58 eV, as in HSE06. The band gap in HSE06 is 1.50 eV, and without phonons nothing is absorbed between the two.", "The transition across r²SCAN+rVV10's least direct gap, at K, is forbidden or nearly so: its Kane energy 2|p|²/m is under 0.01 eV. The first transition at that point whose mean Kane energy is 1 eV or more lies 1.39 eV higher.", "Up to 9 eV, the mean ε₂, smoothed by 0.1 eV, has peaks of 8.6 at 2.2 eV, 6.2 at 3.2 eV and 6.1 at 4.4 eV.", "Light of 589 nm lies above the direct gap, so the index there is the real part of a complex one, which we haven't tested and which can change fast with the wavelength. The mean index doesn't rise from 656 nm to 486, where it is 3.32 and 1.80, so it has no Abbe number.", "Sunlight (AM1.5G) offers 29.1 mA/cm² above the band gap of 1.50 eV, of which a film 500 nm thick on a mirror, with no reflection at its front, absorbs 24.5 by direct transitions. With only the radiative loss of a perfect absorber with that gap, a film's efficiency would be 27.0%.", "The remaining notes are on the crystal's structure and ground state.", "At its size, the gap in r²SCAN+rVV10 is typically 20 to 40% too narrow, by our tests, and can be under half the real one."]}, "run_times": {"this_property": ["HSE06 single point with band energies (22 atoms, 36 k-points, bands at 2 k-points): 54 s on 32 vCPUs (Intel Xeon).", "r²SCAN+rVV10 single point with independent-particle optics (22 atoms, 36 k-points, 217 bands, k·p interpolation between the k-points): 2.8 min on 4 vCPUs (Intel Xeon).", "r²SCAN+rVV10 single point with independent-particle optics (22 atoms, 36 k-points, 1 k-point for the optics, 46 empty bands): 1.7 min on 4 vCPUs (Intel Xeon).", "Together these used 47 vCPU-minutes."]}}